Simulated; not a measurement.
{"formula": "C10H8N2O2S", "space_group": "P-1", "property": "relaxed structure and formation energy", "method": {"name": "r²SCAN+rVV10", "program": "dft", "known_error": "On molecular and organic crystals with hydrogen in our tests, none with a Hubbard U, it put 14 formation energies 0.1 eV per atom below their measured enthalpies, and made volumes 5% too small, on average. Its competing phases and elements may have used any of our builds. Put on one zero, their energies agreed within 0.13 meV per atom in nine of ten, but about one magnetic run in fifty ended in another state."}, "notes": ["The hull is built from a list of measured and predicted phases of these elements, in the same method. Most of those were relaxed by a learned potential and then loosely by DFT, which in a few left the potential's cell as it was.", "The formation energy leaves out zero-point energy, which matters with so much hydrogen.", "The cohesive energy is relative to free atoms, and not to free molecules.", "An organic compound can lie far above the hull and still keep, since its bonds change only over high barriers.", "The groups are judged by their atoms' distances, and leave out bonds to metals.", "A label such as C1 counts that element's sites, in the structure's order.", "The formation energy is relative to graphite, H₂ molecules, O₂ molecules, N₂ molecules and orthorhombic S₈.", "Our list of phases has no other structure of this formula, so none was compared.", "In a crystal of molecules, the gap in r²SCAN+rVV10 was typically 35 to 45% narrower than by G₀W₀ in our tests."], "caution": "Some of these results are doubtful; see the notes after them.", "structure": {"cell": {"a": 4.902, "b": 6.329, "c": 15.121, "alpha": 97.62, "beta": 97.04, "gamma": 90.81}, "sites": [["C", "2i", 0.1012, 0.4787, 0.359], ["C", "2i", 0.0875, 0.2842, 0.3929], ["C", "2i", 0.1214, 0.8615, 0.6464], ["C", "2i", 0.0889, 0.4746, 0.7112], ["C", "2i", 0.2911, 0.2332, 0.4687], ["C", "2i", 0.3391, 1.0347, 0.1545], ["C", "2i", 0.3118, 0.8169, 0.7175], ["C", "2i", 0.297, 0.6212, 0.7509], ["C", "2i", 0.4994, 0.4325, 0.1742], ["C", "2i", 0.4734, 1.0185, 0.245], ["H", "2i", 0.1389, 0.015, 0.6228], ["H", "2i", 0.2646, 0.5952, 0.3864], ["H", "2i", 0.073, 0.3218, 0.7352], ["H", "2i", 0.2985, 0.4687, 0.1959], ["H", "2i", 0.2457, 0.3161, 0.5333], ["H", "2i", 0.2885, 0.0624, 0.4725], ["H", "2i", 0.5725, 0.5671, 0.1445], ["H", "2i", 0.4993, 0.2825, 0.4599], ["O", "2i", 0.2938, 0.8377, 0.9471], ["O", "2i", 0.4127, 0.8735, 0.2865], ["N", "2i", 0.0147, 0.2407, 0.8986], ["N", "2i", 0.1482, 0.8885, 0.1224], ["S", "2i", 0.4321, 0.2173, 0.0815]], "relaxed_in": "r²SCAN+rVV10", "before_relaxation": {"source": "a measured one from the Crystallography Open Database", "space_group": "P-1", "cell": {"a": 4.564, "b": 7.049, "c": 15.476, "alpha": 95.83, "beta": 95.75, "gamma": 99.31}, "sites": [["C", "2i", 0.0421, 0.4329, 0.3684], ["C", "2i", 0.063, 0.2494, 0.3922], ["C", "2i", 0.1329, 0.9078, 0.654], ["C", "2i", 0.1647, 0.5412, 0.6991], ["C", "2i", 0.2895, 0.2228, 0.4656], ["C", "2i", 0.3071, 0.9602, 0.1464], ["C", "2i", 0.3432, 0.8838, 0.7224], ["C", "2i", 0.36, 0.699, 0.746], ["C", "2i", 0.4194, 0.3318, 0.1797], ["C", "2i", 0.4482, 0.9415, 0.233], ["H", "2i", 0.1238, 0.0341, 0.6388], ["H", "2i", 0.173, 0.5426, 0.3993], ["H", "2i", 0.1738, 0.4145, 0.7138], ["H", "2i", 0.2189, 0.3239, 0.1998], ["H", "2i", 0.2406, 0.2828, 0.5211], ["H", "2i", 0.2861, 0.0842, 0.4685], ["H", "2i", 0.4781, 0.4633, 0.163], ["H", "2i", 0.4892, 0.284, 0.455], ["O", "2i", 0.2863, 0.8411, 0.9358], ["O", "2i", 0.3986, 0.791, 0.2667], ["N", "2i", 0.0622, 0.3217, 0.9191], ["N", "2i", 0.1077, 0.8086, 0.1085], ["S", "2i", 0.399, 0.1553, 0.0848]]}}, "values": {"formation_energy_eV_per_atom": -0.057, "energy_above_hull_meV_per_atom": 334, "cohesive_energy_eV_per_atom": 5.02, "band_gap_eV": 2.68, "gap_is_direct": true, "least_direct_gap_eV": 2.68, "density_g_per_cm3": 1.59, "volume_Å3_per_atom": 10.03, "magnetic_order": "none", "covalent_groups_of_non_metals_per_formula_unit": {"C10H8N2O2S": 1}, "dimensions_of_bonding": 0, "is_polar": false, "nearest_neighbours_Å": {"C–H": 1.08, "N–N": 1.12, "C–O": 1.23, "C–N": 1.31, "C–C": 1.39, "O–S": 1.49}, "neighbours": {"C1, C3 and C4": "1 H at 1.08 to 1.09 Å and 2 C at 1.39 to 1.40 Å (C–C–C 121 to 122°)", "C2, C7 and C8": "3 C at 1.39 to 1.50 Å", "C5": "3 H at 1.09 Å and 1 C at 1.50 Å", "C6": "1 N at 1.31 Å, 1 C at 1.46 Å (N–C–C 115°) and 1 S at 1.79 Å", "C9": "2 H at 1.09 Å (109° apart), 1 C at 1.49 Å and 1 S at 1.82 Å (C–C–S 113°)", "C10": "1 O at 1.23 Å and 2 C at 1.46 and 1.48 Å", "H1, H2, H3, H4, H5, H6, H7 and H8": "1 C at 1.08 to 1.09 Å", "O1": "1 S at 1.49 Å", "O2": "1 C at 1.23 Å", "N1": "1 N at 1.12 Å", "N2": "1 N at 1.12 Å and 1 C at 1.31 Å (N–N–C 175°)", "S": "1 O at 1.49 Å and 2 C at 1.79 and 1.82 Å"}, "lowest_mixture_of_other_formulas": [{"formula": "C", "share_of_atoms": 0.435}, {"formula": "(NH4)2SO4", "space_group": "Pna2_1", "share_of_atoms": 0.326, "formation_energy_eV_per_atom": -0.92, "structure_is_from": "the Materials Project"}, {"formula": "(NH4)2S", "space_group": "Fm-3m", "share_of_atoms": 0.239, "formation_energy_eV_per_atom": -0.377, "structure_is_from": "OQMD"}], "energy_above_that_mixture_meV_per_atom": 334}, "measured": ["The calculation began from the structure of COD 4032402 (McCaw et al., The Journal of organic chemistry, 2017, doi:10.1021/acs.joc.7b00172).", "Measured: volume 10.55 Å³/atom (100 K, diffraction)."], "notes_on_the_results": {"notes": ["DFT reaches this structure both by itself and after a learned potential has taken the relaxation's first steps. No distortion of lower symmetry was looked for, except any that an order of spins or orbitals brings, so the crystal may be unstable against one.", "The crystal's relaxation moved far from the starting structure.", "Its cell's b ends 10% shorter than in the measured structure from which it began. The calculation leaves out thermal and zero-point expansion.", "The strongest bonds, judged by their lengths, form separate C₁₀H₈O₂N₂S groups, and the shortest contact between those is H–H at 2.33 Å. Between atoms other than H it is O–N at 2.81 Å.", "No moments survive from a start with parallel spins.", "The band gap is direct, at the zone-boundary point k = (0.5, 0, −0.5). The conduction bands are as low at the zone-boundary point k = (0.5, 0, 0), to within 0.01 eV. Here k is in the reciprocal axes of the conventional cell."]}, "run_times": {"relaxation_and_ground_state": ["The learned potential PET-MAD, first guess at the structure, which DFT may not use (46 atoms): 43 s on 4 vCPUs (AMD EPYC).", "r²SCAN+rVV10 single point, 2 runs (46 atoms, spin-polarised): 9 s (24 k-points) and 15 s (20 k-points) on 16 vCPUs (AMD EPYC).", "r²SCAN+rVV10 relaxation, 7 runs (46 atoms): from 9 s (24 k-points, 2 steps) to 48 s (20 k-points, 25 steps) on 16 vCPUs (AMD EPYC), summing to 2.7 min.", "r²SCAN+rVV10 single point with band energies, 3 runs (46 atoms, 24 k-points): from 8 s (bands at 15 k-points) to 19 s (bands at 103 k-points) on 16 vCPUs (AMD EPYC), summing to 43 s.", "Together these used 64 vCPU-minutes."]}}